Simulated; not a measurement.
{"formula": "VSiP", "space_group": "C2/m", "property": "vacancy", "of": {"defect": "P vacancy", "charge": 0}, "method": {"name": "r²SCAN supercell, relaxed in a fixed cell", "program": "dft", "known_error": "In 25 pure metals the vacancy's energy was 0.3 eV from the measured one on average and up to 1.1 eV off; no alloy or metallic compound was checked, and of magnetic compounds only two oxides, whose O vacancies were 0.3 and 0.9 eV too high."}, "notes": ["It is in a supercell of 72 atoms that repeats every 9.3 Å.", "In the compound the chemical potential of P is at most its element's, and wherever it is lower, the vacancy costs less by as much."], "values": {"formation_energy_with_its_atom_put_in_its_element_eV": 0.76, "the_same_with_no_atom_moved_eV": 1.85, "element_as": "black P (space group Cmce; measured enthalpies usually start from red P or else from white P, which lies higher)", "change_of_net_moment_muB": 0.0}, "structure": {"cell": {"a": 8.155, "b": 3.113, "c": 6.279, "beta": 112.71}, "sites": [["V", "4i", 0.0017, 0, 0.2633], ["Si", "4i", 0.3391, 0, 0.9248], ["P", "4i", 0.3359, 0, 0.4075]], "relaxed_in": "r²SCAN", "starting_structure": "a calculated one from the Alexandria database"}, "ground_state": {"method": "r²SCAN", "program": "dft", "energy_above_hull_meV_per_atom": 121, "magnetic_order": "none"}, "notes_on_the_results": {"notes": ["Relaxing moves the nearest atoms: 5 V by 0.09 Å outwards on average; 3 P by 0.13 to 0.28 Å inwards; 2 Si by 0.20 Å inwards.", "A learned potential (PET-OMat) gave DFT its first guess, and found no other low minimum by pushing the atoms around this vacancy."]}, "run_times": {"this_property": ["The learned potential PET-OMat, relaxations of a supercell with a vacancy (71 atoms, 1 defect position): 24 s on 16 vCPUs (Intel Xeon).", "r²SCAN relaxation in a fixed cell, 2 runs (3×3×3 k-mesh): 35 s (72 atoms, 4 steps) and 48 s (71 atoms, 5 steps) on 16 vCPUs.", "r²SCAN single point, 5 runs: from 22 s (6 atoms, 2,160 k-points) to 1.9 min (71 atoms, 3×3×3 k-mesh, spin-polarised) on 16 vCPUs, summing to 5.5 min.", "r²SCAN single point (6 atoms, 324 k-points): 5 s on 4 vCPUs (AMD EPYC).", "Together these used 2.0 vCPU-hours.", "Its runs, timed or not, include those on the perfect crystal, but not any shared ones behind its element's energy."]}}